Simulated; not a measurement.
{"material": "amorphous Si₅₉P₂₅Al₁₆ oxide", "nominal_atomic_percent": {"Al": 5.25, "O": 67.16, "P": 8.21, "Si": 19.38}, "how_its_cells_were_made": "The learned potential PET-MAD-S 1.6 cooled 6 melts of about 102 atoms (starting temperature 4200 to 4500 K) at 92 to 99 K/ps, with its pressure corrected to DFT's, to 45% of their starting temperature, and then to 300 K in a few ps. VASP, in r²SCAN+rVV10 without spin, then relaxed each glass's atoms and volume at 0 K. Springs kept the hot anions from pairing. So fast a quench leaves more disorder than a real glass has, and the composition may really crystallise or unmix.", "cell": "Number 5 of 5. One cell's values scatter about the glass's.", "atoms_in_the_cell": {"Al": 6, "O": 67, "P": 8, "Si": 19}, "structure": {"method": "A learned potential's quench, last relaxed in r²SCAN+rVV10 by our DFT code.", "cubic_cell_side_angstrom": 11.337, "positions_angstrom": {"Al": [[0.19, 7.18, 6.87], [3.63, 3.66, 2.16], [4.97, 9.02, 5.24], [0.43, 9.85, 2.69], [4.24, 1.23, 10.36], [6.63, 4.07, 8.76]], "O": [[1.02, 0.84, 9.17], [8.85, 3.09, 0.17], [4.95, 11.27, 1.65], [3.66, 3.17, 5.64], [2.86, 0.71, 0.02], [9.99, 10.3, 2.37], [10.76, 8.29, 3.3], [2.6, 6.86, 0.9], [3.04, 5.67, 5.87], [6.86, 2.63, 4.75], [3.87, 8.88, 1.76], [4.45, 4.65, 0.93], [2.92, 10.63, 7.92], [7.4, 10.48, 8.62], [10.14, 2.26, 9.44], [0.37, 1.64, 0.18], [8.77, 8.15, 1.76], [11.14, 0.29, 4.48], [7.33, 7.33, 11.09], [6.21, 8.18, 8.87], [5.48, 1.81, 0.07], [4.34, 0.71, 6.27], [1.41, 9.05, 1.49], [5.35, 4.06, 9.98], [3.02, 4.86, 10.27], [0.53, 10.64, 7.16], [8.38, 0.85, 10.42], [2.4, 1.26, 4.4], [8.08, 4.54, 6.04], [3.34, 4.7, 3.49], [7.82, 2.89, 9.16], [9.07, 2.79, 3.28], [6.06, 3.49, 7.23], [1.66, 6.68, 7.72], [5.39, 9.84, 6.98], [9.93, 10.45, 9.07], [4.96, 0.36, 9.0], [9.98, 2.25, 5.56], [1.55, 9.76, 4.1], [8.42, 0.55, 4.38], [7.12, 5.72, 8.96], [5.15, 9.97, 3.85], [3.3, 8.58, 5.46], [8.71, 6.8, 5.01], [10.52, 8.49, 7.38], [2.23, 2.76, 1.62], [1.96, 1.55, 6.9], [8.43, 9.1, 4.06], [4.19, 6.33, 8.02], [1.0, 7.65, 5.37], [7.8, 8.74, 6.7], [6.19, 7.82, 5.02], [4.76, 2.44, 2.59], [1.08, 3.45, 9.66], [0.23, 2.7, 3.67], [7.07, 1.39, 2.28], [6.41, 9.12, 1.57], [5.53, 4.87, 5.07], [2.54, 4.37, 7.89], [9.5, 10.96, 6.52], [1.14, 0.43, 2.29], [2.42, 7.58, 3.32], [8.25, 9.74, 11.04], [10.22, 4.59, 4.56], [5.03, 6.44, 10.57], [10.44, 5.83, 6.78], [3.37, 2.5, 9.35]], "P": [[9.47, 8.94, 2.89], [2.55, 8.04, 1.74], [2.54, 3.74, 9.29], [8.75, 2.37, 10.25], [2.04, 8.41, 4.6], [4.54, 5.01, 10.82], [2.93, 5.91, 7.41], [10.2, 3.11, 4.27]], "Si": [[9.74, 0.58, 5.28], [6.76, 9.25, 7.82], [3.93, 4.61, 4.95], [0.29, 2.01, 9.97], [5.55, 1.44, 1.63], [7.75, 8.07, 5.2], [7.72, 1.83, 3.65], [7.62, 8.61, 0.66], [6.45, 6.88, 9.8], [1.78, 1.38, 0.97], [6.6, 3.87, 5.79], [5.11, 9.81, 2.26], [8.5, 10.71, 9.79], [9.33, 5.48, 5.71], [1.62, 0.25, 7.81], [10.42, 10.05, 7.56], [3.14, 1.7, 5.79], [4.43, 11.13, 7.62], [0.95, 1.19, 3.74]]}}, "density": {"method": "The volume that VASP's r²SCAN+rVV10 gave after the learned potential's quench.", "known_error": "It was 4% from the measured density (root mean square) in 45 oxide glasses and dense films.", "g_per_cm3": 2.3}, "thermal_conductivity": {"method": "Calculated by the harmonic theory of Allen and Feldman, in r²SCAN+rVV10 without spin, by our plane-wave PAW DFT code. That relaxed the cell's atoms again at its volume, to 0.003 eV/Å, and found its force constants by perturbation theory, at 500 eV and Γ. They were interpolated to 4×4×4 wavevectors, with the long-ranged forces of the Born charges. A mode's diffusivity sums its couplings to the others by the heat flux, and we gave that sum's delta function a Gaussian's standard deviation of 1.5 meV, which is four spacings of the lower half of the modes. The modes have Bose–Einstein statistics, and the structure is frozen at every temperature. Anharmonicity, the long free paths of sound waves, any electrons' heat and a film's interfaces are left out.", "known_error": "It usually reads low, and it failed its check on films. For about 55 bulk oxide glasses at room temperature, it gave a median 0.8 of the measured value, and 0.65 to 1.1 for eight in ten. About a quarter of those were measured as diffusivities, which we multiplied by our own heat capacities. For 19 oxide and nitride films the median was 0.8 too, but that range was 0.5 to 1.6, and it predicted the changes between one laboratory's films no better than assuming none. In–Zn and In–Ga–Zn oxides read 0.45 to 0.75, and no oxide of Hf or Zr could be checked. Other temperatures are nearly unchecked, and the cold values can be much lower still, as Si₃N₄'s was at 100 K.", "at_300_k_w_per_m_k": 0.786, "along_x_y_and_z_at_300_k_w_per_m_k": [0.896, 0.686, 0.776], "by_temperature_w_per_m_k": {"100 K": 0.394, "150 K": 0.541, "200 K": 0.647, "250 K": 0.725, "300 K": 0.786, "400 K": 0.872, "500 K": 0.928, "600 K": 0.966}}, "dielectric_response": {"method": "Perturbation theory in r²SCAN+rVV10 by our DFT code, on a shifted 2×2×2 mesh, with the ions' part from the harmonic modes at Γ. One soft mode can dominate that part in a cell.", "known_error": "These weren't themselves checked against measurements. In 356 oxide cells both constants were a median 2% above those of a method in VASP, whose static constant erred by about 25% against measured oxides. That one was 1.6 to 1.8 times too high for five of nine films with much La or Zr, and only 0.4 to 0.6 of the four highest measured constants, those of Nb₂O₅, SrTa₂O₆, LaLuO₃ and a bismuth borate.", "electronic_dielectric_constant": 2.19, "static_dielectric_constant": 4.13, "mean_born_charges_e": {"Al": 2.75, "O": -1.56, "P": 3.42, "Si": 3.21}}, "notes_on_the_results": {"remarks": ["One melt gave no relaxation. The relaxation stalled."]}, "run_times": ["r²SCAN+rVV10 relaxation, perturbation theory with a field and Allen–Feldman sums in our DFT code (100 atoms): 465 s on 16 vCPUs (AMD EPYC)."]}